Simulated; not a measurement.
{"formula": "NiPtTe4", "space_group": "P2/m", "property": "orbital make-up of the electronic states", "method": {"name": "r²SCAN+rVV10, with Löwdin's projections of the states", "program": "our DFT code", "known_error": "In our tests on 61 crystals, our DFT code and VASP agreed within 0.05 eV on a centre and 1 point on a share nine times in ten, but another choice of orbitals often changes a share by 10 to 60% of itself, and typically moves a centre by 0.1 eV, or by 0.3 for an early metal's d and 0.7 for a metal's p."}, "notes": ["Our DFT code projects the states on free atoms' orbitals, made orthogonal by Löwdin's method, and our own script averages over energy, so counts and shares are approximate.", "A shell's centre is the mean energy of the middle 80% of its filled states, over all its element's atoms, and its marks are the means around their 10% and 90% points. Its count includes its share of the bonds, so a formally empty shell has one too.", "Energies are from the Fermi level, and states are counted down to −12 eV, or −17 for Te 5s and Te 5p. A shell may have gaps between its marks, so its centre is a mean and needn't be a level. Weight in a distant band can pull a mark far out, and the centre too.", "Densities of states are of both spins, and are converged to about 5%, except beside narrow peaks and in dips. Those at the Fermi level are averaged over about 0.1 eV, so beside a steep edge they take in its tail.", "The rest of the states lies in shells that aren't named, such as most elements' outer s, or in no orbital, as between the atoms. Most metals' empty p shells aren't projected on, so their neighbours' counts and shares take in part of that weight.", "These states are calculated without spin–orbit coupling, which would split Pt 5d and Te 5p."], "values": {"filled_shells": {"Ni 3d": {"electrons_per_atom": 8.8, "centre_eV": -2.53, "lower_mark_eV": -3.9, "upper_mark_eV": -1.5}, "Pt 5d": {"electrons_per_atom": 8.8, "centre_eV": -4.29, "lower_mark_eV": -6.0, "upper_mark_eV": -2.4}, "Te 5s": {"electrons_per_atom": 1.9, "centre_eV": -11.9, "lower_mark_eV": -13.3, "upper_mark_eV": -7.0}, "Te 5p": {"electrons_per_atom": 4.1, "centre_eV": -3.75, "lower_mark_eV": -6.4, "upper_mark_eV": -1.0}}, "states_at_the_fermi_level_per_eV_per_atom": 0.48, "mean_states_per_eV_per_atom_in_ranges_from_the_fermi_level": {"−1.5 to 0 eV": 0.44, "−0.3 to 0 eV": 0.36, "0 to 0.3 eV": 0.56, "0 to 1.5 eV": 0.55}, "shares_at_the_fermi_level_percent": {"Te 5p": 58, "Ni 3d": 24, "Pt 5d": 9, "Te 5s": 4, "the rest": 5}, "states_at_the_fermi_level_per_eV_per_atom_of_its_element": {"Ni 3d": 0.7, "Pt 5d": 0.25, "Te 5s": 0.03, "Te 5p": 0.42}}, "structure": {"cell": {"a": 5.285, "b": 3.946, "c": 6.851, "beta": 90.54}, "sites": [["Ni", "1a", 0, 0, 0], ["Pt", "1f", 0, 0.5, 0.5], ["Te", "2m", 0.2602, 0, 0.3276], ["Te", "2n", 0.2453, 0.5, 0.8448]], "relaxed_in": "r²SCAN+rVV10", "starting_structure": "a calculated one from the Alexandria database"}, "ground_state": {"method": "r²SCAN+rVV10", "program": "our DFT code", "energy_above_hull_meV_per_atom": 10, "magnetic_order": "none"}, "notes_on_the_results": {"notes": ["Within 1.5 eV of the Fermi level the density of states, per eV and atom and averaged over about 0.1 eV, is highest (0.84) at the lower end of that range. Within 1.5 eV of the Fermi level it is lowest (0.26) at −0.40 eV."]}, "run_times": {"this_property": ["Our DFT code, r²SCAN+rVV10 single point with density of states (6 atoms, 315 k-points, 2,210-point k-mesh for the density of states): 24 s on 16 vCPUs (AMD EPYC)."]}}